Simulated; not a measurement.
{"formula": "Ca2Zn4Ga3Al", "space_group": "P-4m2", "property": "Bader charges", "method": {"name": "r²SCAN, with Bader's analysis of the density", "program": "our DFT code", "known_error": "In our tests on over 100 crystals, our DFT code's and VASP's mean charges of an element differed by 0.01 e in the median, and by about 0.3 e at most, in perchlorates, where our DFT code's match a calculation with all the electrons."}, "notes": ["Sites are numbered by element in the order of the structure's list, and are given only where an element's atoms differ by 0.05 e or more.", "A Bader charge is not an oxidation state: in a salt it's usually smaller, and in an alloy it also counts how the atoms share the space.", "Our own script averages the atoms' charges, and gives any maximum of the density on a bond between two like atoms of a non-metal or metalloid to those atoms.", "Electrons between the atoms, as in an electride, count as an atom's unless the density has a maximum there."], "values": {"mean_charges_e": {"Ca": 1.39, "Zn": -0.51, "Ga": -0.53, "Al": 0.84}, "charges_of_unlike_sites_e": {"Zn1": -0.15, "Zn2": -0.15, "Zn3": -0.86, "Ga1": -0.43, "Ga2": -0.58}, "mean_basin_volumes_Å3": {"Ca": 14.3, "Zn": 19.8, "Ga": 21.7, "Al": 14.6}}, "structure": {"cell": {"a": 4.127, "c": 11.018}, "sites": [["Ca", "2g", 0, 0.5, 0.2455], ["Zn", "1a", 0, 0, 0], ["Zn", "1b", 0.5, 0.5, 0], ["Zn", "2g", 0, 0.5, 0.6406], ["Ga", "1c", 0.5, 0.5, 0.5], ["Ga", "2g", 0, 0.5, 0.8641], ["Al", "1d", 0, 0, 0.5]], "relaxed_in": "r²SCAN", "starting_structure": "a calculated one from the Alexandria database"}, "ground_state": {"method": "r²SCAN", "program": "our DFT code", "energy_above_hull_meV_per_atom": 15, "magnetic_order": "none"}, "run_times": {"this_property": ["Our DFT code, r²SCAN single point with Bader charges (10 atoms, 432 k-points): 35 s on 4 vCPUs (AMD EPYC)."]}}